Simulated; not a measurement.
{"formula": "LaOF", "space_group": "Pnma", "property": "refractive index and optical absorption", "method": {"name": "r²SCAN by independent particles, moved to HSE06's gap, without excitons, local fields, phonons or spin–orbit coupling", "program": "dft", "known_error": "In our tests on 54 crystals with direct gaps over 1.2 eV, it missed the refractive index measured below the gap by 3% on average, while Abbe numbers were about a quarter too high, and absorption near the edge was often only half the measured."}, "notes": ["r²SCAN misplaces the f levels of La, so the transitions from or to them are unreliable.", "The onsets share the error of HSE06's gap. In our tests on 19 crystals other than halides to which it gave over 6 eV, HSE06 missed the measured gap, mostly an edge of absorption, by 0.65 eV on average, and was usually too narrow.", "Coordinates of k are in the reciprocal axes of the conventional cell.", "The remaining notes are on the crystal's structure and ground state.", "The gap in r²SCAN is typically 20 to 30% too narrow, by our tests."], "caution": "The crystal's structure or ground state is in some doubt; see the notes after the results.", "values": {"refractive_index_at_long_wavelengths": 1.81, "electronic_permittivity": 3.29, "refractive_index_at_589_nm": 1.84, "refractive_index_at_589_nm_by_polarisation": {"along a": 1.83, "along b": 1.85, "along c": 1.82}, "birefringence_at_long_wavelengths": 0.029, "birefringence_at_589_nm": 0.031, "abbe_number": 51, "onset_of_direct_absorption_at_1_per_μm_eV": 6.56, "onset_above_band_gap_eV": 0.06, "onset_of_direct_absorption_at_10_per_μm_eV": 6.63, "direct_absorption_at_589_nm_per_μm": 0, "efficiency_of_an_ideal_solar_cell_0.5_μm_thick_by_direct_absorption_percent": 0.0}, "structure": {"cell": {"a": 8.123, "b": 4.049, "c": 5.787}, "sites": [["La", "4c", 0.1276, 0.25, 0.2152], ["O", "4c", 0.3633, 0.25, 0.4867], ["F", "4c", 0.3922, 0.25, 0.987]], "relaxed_in": "r²SCAN", "starting_structure": "a calculated one from the Open Quantum Materials Database"}, "ground_state": {"method": "r²SCAN", "program": "dft", "energy_above_hull_meV_per_atom": 16, "magnetic_order": "none"}, "notes_on_the_results": {"notes": ["Every transition is moved up by 1.31 eV, which makes the least direct gap 6.56 eV, as in HSE06. The band gap in HSE06 is 6.50 eV, and without phonons nothing is absorbed between the two.", "The transition across r²SCAN's least direct gap, at a point near k = (0.29, 0.38, 0.28), is weak: its Kane energy 2|p|²/m is 0.05 eV, as a mean over polarisations (0.00 along a, 0.00 along b and 0.15 along c). No transition at that point up to 3.0 eV higher has a mean Kane energy of 1 eV. But absorption is strong just above that gap, so the transition across the least direct gap doesn't describe the edge.", "The polarisations' onsets lie close together: their spread, from where one reaches 1 per μm to where all do, is 0.02 eV.", "Up to 14 eV, the mean ε₂, smoothed by 0.1 eV, has 5 peaks, of which the lowest in energy and the most prominent are 1.4 at 6.8 eV, 3.8 at 7.5 eV, 5.5 at 10.8 eV and 4.7 at 12.6 eV.", "The remaining notes are on the crystal's structure and ground state.", "The crystal lies 16 meV per atom above another structure of this formula, one from the Materials Project in space group P4/nmm."]}, "run_times": {"this_property": ["HSE06 single point with band energies (12 atoms, 32 k-points, bands at 3 k-points): 11 s on 16 vCPUs (AMD EPYC).", "r²SCAN single point with independent-particle optics (12 atoms, 96 k-points, 48-point k-mesh for the optics, 136 bands, k·p interpolation between the k-points): 47 s on 4 vCPUs (AMD EPYC).", "r²SCAN single point with independent-particle optics (12 atoms, 96 k-points, 1 k-point for the optics, 73 empty bands): 15 s on 4 vCPUs (AMD EPYC).", "Together these used 7.1 vCPU-minutes."]}}